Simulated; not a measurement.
{"formula": "Pd4Cu3As", "space_group": "I4/mmm", "property": "plasma frequency and Fermi velocity", "method": {"name": "r²SCAN", "program": "The DFT code and BoltzTraP2 26.3.1", "known_error": "In our tests on 28 metals, its plasma frequencies missed the measured ones by 13% in the median and were mostly too high, most of all in the magnets Fe and FeSn, at 1.7 and 2.6 times the measured."}, "notes": ["BoltzTraP2 interpolated the bands from 180 irreducible k-points. The sums over the Fermi surface are at 300 K, without spin–orbit coupling. The plasma frequency is Drude's, unscreened. All electrons are taken to have one mean free path λ, which isn't calculated. Correlations that make electrons heavier are left out."], "values": {"plasma_frequency_eV": 5.1, "rms_fermi_velocity_1e5_m_per_s": 6.28, "resistivity_times_mean_free_path_1e-16_ohm_m2": 12.3, "lowest_plasma_frequency_eV": 4.45, "highest_plasma_frequency_eV": 5.4, "resistivity_times_mean_free_path_along_best_axis_1e-16_ohm_m2": 10.9, "resistivity_times_mean_free_path_along_worst_axis_1e-16_ohm_m2": 16.5}, "structure": {"cell": {"a": 4.389, "c": 11.351}, "sites": [["Pd", "8g", 0, 0.5, 0.1238], ["Cu", "2a", 0, 0, 0], ["Cu", "4e", 0, 0, 0.246], ["As", "2b", 0, 0, 0.5]], "relaxed_in": "r²SCAN", "starting_structure": "a calculated one from the Alexandria database"}, "ground_state": {"method": "r²SCAN", "program": "dft", "energy_above_hull_meV_per_atom": 41, "magnetic_order": "none"}, "notes_on_the_results": {"notes": ["The plasma frequency is 5.40 eV in the ab plane and 4.45 along c, with a root mean square of 5.10. On their own k-mesh, these sums have 0.35 states per eV and atom at the Fermi level.", "The resistivity times λ is 10.9 × 10⁻¹⁶ Ω m² in the ab plane and 16.5 along c, with a harmonic mean of 12.3."]}, "run_times": {"this_property": ["r²SCAN single point with band energies, 2 runs (8 atoms, 400 k-points): 20 s (bands at 87 k-points) and 35 s (bands at 180 k-points) on 4 vCPUs (Intel Xeon).", "r²SCAN single point with band energies (8 atoms, 400 k-points, bands at 320 k-points): 20 s on 16 vCPUs (Intel Xeon).", "BoltzTraP2, band interpolation and Boltzmann transport, 2 runs (8 atoms, 6 bands): 9 s (87 irreducible k-points) and 10 s (180 irreducible k-points) on 4 vCPUs (AMD EPYC).", "Together these used 10 vCPU-minutes."]}}